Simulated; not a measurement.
{"formula": "Sr3NiRh2O9", "space_group": "P-3m1", "property": "orbital make-up of the electronic states", "method": {"name": "r²SCAN+U (U = 2.4 eV on Ni), with Löwdin's projections of the states", "program": "our DFT code", "known_error": "In our tests on eleven compounds of Cr to Ni, VASP's U, which acts on other orbitals than our DFT code's, gave the d states 1 to 9 points more of the valence edge, in one made the lowest empty state another band's, and moved the d states' centre up by up to 0.4 eV and the anion's p down by up to 0.6 in the five where those were compared, while another choice of orbitals often changes a share by 10 to 60% of itself."}, "notes": ["Our DFT code projects the states on free atoms' orbitals, made orthogonal by Löwdin's method, and our own script averages over energy, so counts and shares are approximate.", "A shell's centre is the mean energy of the middle 80% of its filled states, over all its element's atoms, and its marks are the means around their 10% and 90% points. Its count includes its share of the bonds, so a formally empty shell has one too.", "What a shell has below the lowest energy that is counted, as in the 2s bands of N, O and F, is left out, so its count can be short.", "Energies are from the Fermi level, and states are counted down to −12 eV. A shell may have gaps between its marks, so its centre is a mean and needn't be a level. Weight in a distant band can pull a mark far out, and the centre too.", "The U lowers the filled states of the shell that it acts on and raises the empty ones, so these figures depend on its size.", "Densities of states are of both spins, and are converged to about 5%, except beside narrow peaks and in dips. Those at the Fermi level are averaged over about 0.1 eV, so beside a steep edge they take in its tail.", "The rest of the states lies in shells that aren't named, such as most elements' outer s, or in no orbital, as between the atoms. Most metals' empty p shells aren't projected on, so their neighbours' counts and shares take in part of that weight.", "The empty d shell of Sr is projected on for the shares, and not for the counts.", "The d shell of Sr is wide enough to take in part of the neighbours' states, so its weight at the Fermi level can be too high.", "The remaining notes are on the crystal's structure and ground state.", "r²SCAN+U can choose the wrong magnetic order, or give one to a crystal that really has none."], "caution": "The crystal's structure or ground state is in some doubt; see the notes after the results.", "values": {"filled_shells": {"Ni 3d": {"electrons_per_atom": 8.1, "centre_eV": -3.59, "lower_mark_eV": -6.0, "upper_mark_eV": -1.3}, "Rh 4d": {"electrons_per_atom": 6.7, "centre_eV": -4.7, "lower_mark_eV": -7.1, "upper_mark_eV": -0.7}, "O 2p": {"electrons_per_atom": 5.0, "centre_eV": -3.15, "lower_mark_eV": -6.3, "upper_mark_eV": -1.0}}, "states_at_the_fermi_level_per_eV_per_atom": 0.29, "mean_states_per_eV_per_atom_in_ranges_from_the_fermi_level": {"−1.5 to 0 eV": 0.64, "−0.3 to 0 eV": 0.23, "0 to 0.3 eV": 0.31, "0 to 1.5 eV": 0.21}, "shares_at_the_fermi_level_percent": {"O 2p": 48, "Rh 4d": 44, "Sr 4d": 3, "Ni 3d": 2, "the rest": 2}, "states_at_the_fermi_level_per_eV_per_atom_of_its_element": {"Sr 4d": 0.045, "Ni 3d": 0.094, "Rh 4d": 0.97, "O 2p": 0.23}}, "structure": {"cell": {"a": 5.543, "c": 6.809}, "sites": [["Sr", "1a", 0, 0, 0], ["Sr", "2d", "1/3", "2/3", 0.3421], ["Ni", "1b", 0, 0, 0.5], ["Rh", "2d", "1/3", "2/3", 0.8317], ["O", "3e", 0.5, 0, 0], ["O", "6i", 0.1701, 0.8299, 0.6715]], "relaxed_in": "r²SCAN+U (U = 2.4 eV on Ni)", "starting_structure": "a calculated one from the Alexandria database"}, "ground_state": {"method": "r²SCAN+U", "program": "our DFT code", "energy_above_hull_meV_per_atom": 6, "magnetic_order": "ferromagnetic"}, "notes_on_the_results": {"notes": ["Within 1.5 eV of the Fermi level the density of states, per eV and atom and averaged over about 0.1 eV, is highest (1.12) at −1.10 eV. It stays above half of that from −2.53 to −0.58 eV, which reaches beyond those 1.5 eV. Within 1.5 eV of the Fermi level it is lowest (0.010) at +0.80 eV.", "The remaining notes are on the crystal's structure and ground state.", "The Rh ions lie on a symmetry axis and, by a rough count from the net moment, may have their d level partly filled, and no run started from a Jahn–Teller distortion that alternates from ion to ion. So r²SCAN+U could have missed a gap that needs such a distortion, or an order of the orbitals or charges.", "The electrons with a U may settle in several states, and this is the lowest that a search found in this cell.", "The crystal comes out as a metal with its U, which suits insulators: a U favours moments, and an order of charges or orbitals that would open a gap can be missed.", "The ground state leaves out spin–orbit coupling, which is strong on Rh, and can change or remove the moments, and with them the order and any gap."]}, "run_times": {"this_property": ["Our DFT code, r²SCAN+U single point with density of states, 2 runs (15 atoms, 320 k-points, 1,960-point k-mesh for the density of states, spin-polarised): 38 to 54 s each on 16 vCPUs (AMD EPYC).", "Of these, the runs added for the analysis of the shells (methods run: r²SCAN+U) used 10 vCPU-minutes.", "Of these, the runs added for the analysis of the Fermi level (methods run: r²SCAN+U) used 14 vCPU-minutes.", "A calculation may also rest on runs that weren't added for it."]}}